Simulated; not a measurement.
{"series": "Co(tmeda)Cl2* → Co(tmeda)Cl* + Cl* (tmeda is tetramethylethylenediamine, C6H16N2), on the clean faces of conductors", "what_changes": "the face", "about": "These values are gathered from the members' own records, and the series may have further members that aren't given here. A pair of members is compared in the methods that have both. The methods disagree on it if two put it in opposite orders, each by more than any stated margin, and it's otherwise too close to tell if one is within that margin. Signs are counted likewise. A percentage is null where the mean size is within the margin. Agreement between methods doesn't show that they're right.", "quantities": [{"quantity": "the reaction's energy, in eV", "methods_and_checks": ["Plane-wave PAW DFT. rev-vdW-DF2 made the structures and vibrations, from starts that learned potentials proposed, and r²SCAN+rVV10, optB88-vdW and RPBE are single points on those structures. optB88-vdW is close kin to rev-vdW-DF2, so their agreement shows little, and RPBE has no dispersion, so it binds large fragments too weakly. A star marks what is adsorbed. Each fragment is alone in its cell on a clean face, where a film that grows is crowded and rough. Energies are electronic, with no zero-point energy unless they say so. Against 9 binding energies of H, O and small molecules on Ru, Rh and Ir, derived from measurements, the mean absolute error was 0.33 eV (29% of the mean size) in rev-vdW-DF2, 0.49 (43%) in r²SCAN+rVV10, 0.33 (29%) in optB88-vdW and 0.29 (25%) in RPBE. In rev-vdW-DF2, all of them were too strong. RPBE's error is mostly that of NH₃ and two alkanes, which it binds too weakly or not at all. In rev-vdW-DF2, 7 differences between them of over 0.2 eV (0.61 on average) were 25% off, and 100% had the right sign. So rev-vdW-DF2 missed our pass mark (0.2 eV and 25%, with differences under 50% off and 85% right in sign). Trends between faces are barely tested. No measured case had a halogen, a precursor or a large ligand, or was on Mo or a compound. In all 26 whole reactions that were checked against tabulated enthalpies (of metal halides, carbonyls and RuO₄), all four methods put the way from the gaseous precursor to the film too far uphill, by a mean 1.6 to 1.9 eV a molecule (47% to 57% of the mean size). Their spread doesn't show this error, and how it's shared among the steps is unknown."], "members": [{"member": "Co(0001)", "note": "Co(tmeda)Cl2* is 1.76 eV higher in rev-vdW-DF2 in the lowest pose found with no bond past the usual limit. Co(tmeda)Cl* has a pose 0.29 eV lower in rev-vdW-DF2 that counts as broken, though its Co–Cl distance is only 2.90 Å, so its energy depends on where a bond is taken to end.", "rev-vdW-DF2": -0.07, "r²SCAN+rVV10": 0.14, "optB88-vdW": -0.05, "RPBE": -0.02}, {"member": "CoAl(110)", "note": "Co(tmeda)Cl2* has a moment, but r²SCAN+rVV10 would make the whole slab a magnet. So that method ran without spin, and its energy includes rev-vdW-DF2's change with spin, of -0.65 eV. Co(tmeda)Cl2* has a moment in RPBE that differs from rev-vdW-DF2's by over 2 μB, so that energy may include the slab's own magnetism. Co(tmeda)Cl* has a moment, but r²SCAN+rVV10 would make the whole slab a magnet. So that method ran without spin, and its energy includes rev-vdW-DF2's change with spin, of -0.22 eV.", "rev-vdW-DF2": -0.96, "optB88-vdW": -0.93, "RPBE": -0.85}, {"member": "CoSi(100)", "note": "Co(tmeda)Cl2* has a moment, but r²SCAN+rVV10 would make the whole slab a magnet. So that method ran without spin, and its energy includes rev-vdW-DF2's change with spin, of -0.00 eV.", "rev-vdW-DF2": 0.22, "r²SCAN+rVV10": 0.25, "optB88-vdW": 0.26, "RPBE": 0.07}, {"member": "CoSi₂(110)", "rev-vdW-DF2": -0.65, "r²SCAN+rVV10": -0.71, "optB88-vdW": -0.6, "RPBE": -0.85}, {"member": "CoSi₂(111)", "rev-vdW-DF2": -0.58, "r²SCAN+rVV10": -0.11, "optB88-vdW": -0.38, "RPBE": -0.42}]}, {"quantity": "the barrier, as the rise from the reactants to the highest of them, the top and the products, in eV", "methods_and_checks": ["Plane-wave PAW DFT. rev-vdW-DF2 made the structures and vibrations, from starts that learned potentials proposed, and r²SCAN+rVV10, optB88-vdW and RPBE are single points on those structures. optB88-vdW is close kin to rev-vdW-DF2, so their agreement shows little, and RPBE has no dispersion, so it binds large fragments too weakly. A star marks what is adsorbed. Each fragment is alone in its cell on a clean face, where a film that grows is crowded and rough. Energies are electronic, with no zero-point energy unless they say so. Against 15 barriers of small molecules on Ru, Rh, Ir and NiAl, derived from measurements (three are those of functionals that match molecular beams, one of them RPBE), the mean absolute error was 0.41 eV (46% of the mean size) in rev-vdW-DF2, 0.50 (55%) in r²SCAN+rVV10, 0.35 (39%) in optB88-vdW and 0.16 (18%) in RPBE. On average rev-vdW-DF2 put the 7 from the gas 0.56 eV (77%) too low, the 5 splittings on the surface 0.29 eV (31%) too low and the 3 recombinations 0.28 eV (22%) too high. In rev-vdW-DF2, 29 differences between them of over 0.2 eV (0.87 on average) were 58% off, and 86% had the right sign. So rev-vdW-DF2 missed our pass mark (0.2 eV and 25%, with differences under 50% off and 85% right in sign). RPBE met it. Trends between faces are barely tested. No measured case had a halogen, a precursor or a large ligand, or was on Mo or a silicide. In all 26 whole reactions that were checked against tabulated enthalpies (of metal halides, carbonyls and RuO₄), all four methods put the way from the gaseous precursor to the film too far uphill, by a mean 1.6 to 1.9 eV a molecule (47% to 57% of the mean size). Their spread doesn't show this error, and how it's shared among the steps is unknown."], "members": [{"member": "Co(0001)", "note": "In DFT a rough band between a minimum of the reactants and one of the products showed no saddle above both, so the top is the highest minimum on it. Further bonds part past its top. Co(tmeda)Cl2* is 1.76 eV higher in rev-vdW-DF2 in the lowest pose found with no bond past the usual limit. Co(tmeda)Cl* has a pose 0.29 eV lower in rev-vdW-DF2 that counts as broken, though its Co–Cl distance is only 2.90 Å, so its energy depends on where a bond is taken to end. On PET-MAD the molecule broke as it landed in 44 of 112 tries, so it probably also has a faster way to split than this one.", "rev-vdW-DF2": 0.1, "r²SCAN+rVV10": 0.2, "optB88-vdW": 0.1, "RPBE": 0.1}, {"member": "CoAl(110)", "note": "Co(tmeda)Cl2* has a moment, but r²SCAN+rVV10 would make the whole slab a magnet. So that method ran without spin, and its energy includes rev-vdW-DF2's change with spin, of -0.65 eV. Co(tmeda)Cl2* has a moment in RPBE that differs from rev-vdW-DF2's by over 2 μB, so that energy may include the slab's own magnetism. Co(tmeda)Cl* has a moment, but r²SCAN+rVV10 would make the whole slab a magnet. So that method ran without spin, and its energy includes rev-vdW-DF2's change with spin, of -0.22 eV. The top has a moment, but r²SCAN+rVV10 would make the whole slab a magnet. So that method ran without spin, and its energy includes rev-vdW-DF2's change with spin, of -0.51 eV. The top has a moment in RPBE that differs from rev-vdW-DF2's by over 2 μB, so that energy may include the slab's own magnetism. ", "rev-vdW-DF2": 0.02, "r²SCAN+rVV10": 0.0, "optB88-vdW": 0.02, "RPBE": 0.04}, {"member": "CoSi(100)", "note": "Co(tmeda)Cl2* has a moment, but r²SCAN+rVV10 would make the whole slab a magnet. So that method ran without spin, and its energy includes rev-vdW-DF2's change with spin, of -0.00 eV.", "rev-vdW-DF2": 0.22, "r²SCAN+rVV10": 0.25, "optB88-vdW": 0.26, "RPBE": 0.13}, {"member": "CoSi₂(110)", "rev-vdW-DF2": 0.11, "r²SCAN+rVV10": 0.0, "optB88-vdW": 0.09, "RPBE": 0.04}, {"member": "CoSi₂(111)", "rev-vdW-DF2": 0.09, "r²SCAN+rVV10": 0.07, "optB88-vdW": 0.1, "RPBE": 0.07}], "agreement": {"margin": 0.05, "all methods but RPBE": {"on_each_member's_sign": {"agree": 3, "disagree": 0, "too_close_to_tell": 2}, "on_each_pair's_order": {"agree": 5, "disagree": 0, "too_close_to_tell": 5}}, "all methods": {"on_each_member's_sign": {"agree": 3, "disagree": 0, "too_close_to_tell": 2}, "on_each_pair's_order": {"agree": 4, "disagree": 0, "too_close_to_tell": 6}}, "r²SCAN+rVV10 against rev-vdW-DF2": {"on_each_member's_sign": {"agree": 3, "disagree": 0, "too_close_to_tell": 2}, "on_each_pair's_order": {"agree": 5, "disagree": 0, "too_close_to_tell": 5}, "mean_difference": -0.004, "mean_absolute_difference_as_percent_of_the_mean_size": 51.9, "mean_absolute_difference_in_changes_between_members_as_percent_of_their_mean_size": 111.9}, "optB88-vdW against rev-vdW-DF2": {"on_each_member's_sign": {"agree": 4, "disagree": 0, "too_close_to_tell": 1}, "on_each_pair's_order": {"agree": 7, "disagree": 0, "too_close_to_tell": 3}, "mean_difference": 0.006, "mean_absolute_difference_as_percent_of_the_mean_size": 13.0, "mean_absolute_difference_in_changes_between_members_as_percent_of_their_mean_size": 31.0}, "RPBE against rev-vdW-DF2": {"on_each_member's_sign": {"agree": 3, "disagree": 0, "too_close_to_tell": 2}, "on_each_pair's_order": {"agree": 4, "disagree": 0, "too_close_to_tell": 6}, "mean_difference": -0.032, "mean_absolute_difference_as_percent_of_the_mean_size": 37.0, "mean_absolute_difference_in_changes_between_members_as_percent_of_their_mean_size": 69.0}}}]}